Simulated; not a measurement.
{"material": "A free film of polar orthorhombic (Pca2₁) Hf0.5Zr0.5O2 with (011) faces, 4 layers of cations thick, in a 1×2 cell, at its crystal's own lattice, with 1 × (O²⁻ added on the polarisation's positive face and O²⁻ taken off on its negative one) in the cell", "series": ["A free film of polar orthorhombic (Pca2₁) Hf0.5Zr0.5O2 with (011) faces, in a 1×2 cell, at its crystal's own lattice, with 1 × (O²⁻ added on the polarisation's positive face and O²⁻ taken off on its negative one) in the cell. What changes is the thickness.", "A free film of a compound in the phase polar orthorhombic (Pca2₁) with (011) faces, 4 layers of cations thick, in a 1×2 cell, at its crystal's own lattice, with 1 × (O²⁻ added on the polarisation's positive face and O²⁻ taken off on its negative one) in the cell. What changes is the compound."], "method": "Plane-wave PAW DFT in VASP 6.6.1, with static nuclei and a 600 eV cutoff, on a neutral periodic film of Zr8Hf8O32 with 14 Å of vacuum and a dipole correction. It was cut from the crystal's r²SCAN+rVV10 structure (indexed on a cell of 5.248, 5.039 and 5.061 Å at 90.0°, 90.2° and 90.0°), with a face of 5.248 × 14.284 Å at 89.9°. Hf and Zr fill alternate planes, which cross the film. Energies are on a 2×1 k-mesh that is shifted off Γ. Levels are on a 2×1 one with Γ, which can miss a band's edge, and so are HSE06's energies, as differences from r²SCAN+rVV10's. One-shot HSE06 is HSE06's energy and levels on r²SCAN+rVV10's orbitals, without self-consistency. There is no vibrational energy, substrate or electrode. The learned potential PET-MAD, with an electrostatic term of ours, relaxed 984 arrangements of a face on 2 cuts of the crystal, with the inside held, and then 93 whole films. It also relaxed 6 starts made from the forms that like films take at another thickness or strain, in a smaller cell or in a like compound, or from its own with Hf and Zr exchanged. With steps from PET-MAD, r²SCAN+rVV10 relaxed 9 structures, and this is the lowest. The others ended +0.34, +0.49, +0.49, +0.71, +0.71, +1.10, +1.10 and +1.15 eV from it. One that only DFT keeps may have little or no barrier against leaving its phase. No larger cell was searched, and no other phase unless this film or a like one fell into it. Its cations were cut only as they can be in the face's smallest cell. Every atom was free, with no symmetry. The other functionals' values are single points on that structure and on its crystal's. By our own marks, a film keeps its phase if at most a twentieth of its middle layers' bonds break, as few are new, and as vectors they lie within 0.35 Å of the crystal's on average. A bond that moves by over 1.2 Å counts as broken.", "known_errors": ["We have no measured energy for this sort of ending.", "The crystals' ionisation energies in HSE06, one-shot or self-consistent, against 9 from photoemission on oxides and GaN: 7% off on average (our mark is 10%), and 3 are too large in size; the changes between them are 71% off (mark 50%), and 24 of 27 go the right way. This missed our marks.", "A search with twice the effort, from another seed, found a lower form, by over 0.02 J/m², in 3 of 34 films with an ending or moved ions that keep their phase. The largest gain was 0.09 J/m², or 8% of their mean surface energy.", "The records give the forms so found, but a film with no such start may have missed as much.", "In PBEsol, Quantum ESPRESSO's energies for each area differ from VASP's by 1.1% on average, in 82 of our bare films.", "On average over the 306 of our bare Hf0.5Zr0.5O2 films that had both, one-shot HSE06 differs from self-consistent HSE06 by 0.2% in the energy for each area, +0.05 eV (+0.6%) in the ionisation energy and +0.13 eV (+2.4%) in the gap."], "doubts": ["Some of these results are doubtful; see the notes after them."], "thickness_at_the_crystal's_density_nm": 0.71, "r²SCAN+rVV10_phase": "Of the 62 bonds that its middle has as cut, it has broken 10, and it has made 4 new. As vectors they lie 0.75 Å from the crystal's. The coordination there is 6.1. So it has left its phase, as it was cut.", "energies": {"about": "The film's energy over that of its crystal, for the area of its two faces, so it's their mean.", "excess_energy_J_per_m2": {"r²SCAN+rVV10": 1.734, "r²SCAN": 1.489, "PBEsol": 1.37, "LDA": 1.589, "one-shot HSE06": 1.35, "HSE06": 1.345, "spread_as_percent_of_the_main_value": 22}, "the_compound's_usual_phase": "monoclinic (P2₁/c)", "the_film's_energy_over_that_phase's_crystal_meV_per_cation": {"r²SCAN+rVV10": 1052.8, "r²SCAN": 925.4, "PBEsol": 856.3, "LDA": 972.6, "one-shot HSE06": 855.8, "HSE06": 853.2}, "its_own_crystal's_part_of_that_meV_per_cation": {"r²SCAN+rVV10": 38.7, "r²SCAN": 54.6, "PBEsol": 55.2, "LDA": 43.3, "one-shot HSE06": 66.1, "HSE06": 66.5}, "energy_of_the_change_from_the_bare_film_eV": {"for": "each pair of charges", "r²SCAN+rVV10": -2.711, "r²SCAN": -2.708, "PBEsol": -2.807, "LDA": -3.098, "one-shot HSE06": -2.764, "HSE06": -2.787, "methods_agree_on_the_sign": "yes"}}, "r²SCAN+rVV10_stress": {"about": "The film's stress beyond its crystal's, as the mean of its two faces. It's positive where a face would shrink, and x is along the cell's first axis.", "excess_stress_N_per_m": {"xx": -2.34, "yy": 3.24, "xy": -0.08}}, "r²SCAN+rVV10_polarisation": {"the_crystal's_bound_charge_by_formal_charges": "1.82 e on each face of the cell (39 μC/cm²), positive on the bottom", "opposite_charge_of_the_moved_ions_e": 2}, "levels_eV": {"the_top's_vacuum_over_the_bottom's": {"r²SCAN+rVV10": -0.74, "r²SCAN": -0.74, "PBEsol": -0.68, "LDA": -0.67, "HSE06": -0.79}, "about_the_edges": "Against the vacuum beside each face. The film's own edges are its last filled and first empty levels, wherever in the film they lie.", "the_film's_own_edges": {"r²SCAN+rVV10": {"top": {"ionisation_energy": 5.87, "electron_affinity": 2.02}, "bottom": {"ionisation_energy": 6.61, "electron_affinity": 2.76}, "gap": 3.85}, "one-shot HSE06": {"top": {"ionisation_energy": 6.62, "electron_affinity": 1.58}, "bottom": {"ionisation_energy": 7.36, "electron_affinity": 2.32}, "gap": 5.04}, "HSE06": {"top": {"ionisation_energy": 6.51, "electron_affinity": 1.62}, "bottom": {"ionisation_energy": 7.31, "electron_affinity": 2.42}, "gap": 4.89}}}, "r²SCAN+rVV10_structure": {"about": "Coordinations are Hoppe's effective ones, with their weighted bond lengths. An anion's charge is Bader's, with its hydrogens'. A face's anions are those down to 1.2 Å under its outer layer of cations.", "space_group_within_0.05_A": "P1", "its_cut_leaves_two_like_faces": false, "the_crystal": {"coordination": 6.8, "bond_A": 2.139, "bader_charge_e": 2.67, "anions": ["8 O on 3 cations at 2.11 Å, -1.33 e", "8 O on 4 cations at 2.18 Å, -1.34 e"]}, "layers_of_cations_from_the_top": {"coordination": [5.1, 6.0, 6.2, 5.7], "bond_A": [2.063, 2.113, 2.121, 2.087], "bader_charge_e": [2.59, 2.64, 2.62, 2.6]}, "spacings_between_them_A": [1.333, 2.477, 1.017], "their_changes_from_the_crystal's_percent": [-25.0, 38.1, -42.7], "each_face's_anions_and_any_foreign_ones_inside": {"top": ["2 O on 2 cations at 2.03 Å, -1.31 e", "7 O on 3 cations at 2.12 Å, -1.31 e"], "bottom": ["1 O on 2 cations at 2.00 Å, -1.22 e", "8 O on 3 cations at 2.11 Å, -1.30 e"]}, "cell_A": [[5.248, 0.0, 0.0], [0.036, 14.284, 0.0], [0.0, 0.0, 20.3]], "fractional_positions": {"O": "0.5153 0.7331 0.6542; 0.6929 0.9752 0.6397; 0.2244 0.9926 0.6391; 0.6671 0.2395 0.6328; 0.1970 0.2414 0.6314; 0.2347 0.4822 0.6273; 0.6992 0.4812 0.6212; 0.1063 0.8482 0.5793; 0.1182 0.6373 0.5787; 0.1208 0.1116 0.5507; 0.6374 0.1020 0.5426; 0.1207 0.3604 0.5415; 0.6375 0.8445 0.5412; 0.6740 0.6194 0.5325; 0.6290 0.3434 0.5264; 0.2543 0.5365 0.4719; 0.2130 0.7662 0.4635; 0.8220 0.9721 0.4628; 0.8390 0.2108 0.4577; 0.3250 0.9811 0.4572; 0.8133 0.4741 0.4514; 0.3469 0.2245 0.4437; 0.7459 0.7330 0.4410; 0.1634 0.3576 0.3794; 0.4863 0.4795 0.3661; 0.8007 0.0887 0.3629; 0.3360 0.6508 0.3624; 0.2776 0.0953 0.3597; 0.8108 0.8671 0.3588; 0.8749 0.6094 0.3574; 0.2892 0.8640 0.3561; 0.7193 0.2900 0.3458", "Hf": "0.4457 0.8662 0.6239; 0.4238 0.3569 0.6062; 0.9131 0.2385 0.5564; 0.9391 0.7413 0.5309; 0.5478 0.1042 0.4367; 0.5844 0.5949 0.4263; 0.1137 0.5004 0.3828; 0.0549 0.9808 0.3820", "Zr": "0.4060 0.1183 0.6185; 0.4636 0.6012 0.6156; 0.9338 0.9863 0.5652; 0.9659 0.4939 0.5489; 0.5417 0.8636 0.4325; 0.5483 0.3497 0.4178; 0.0421 0.2165 0.3758; 0.0516 0.7437 0.3723"}}, "notes_on_the_results": {"doubts": ["This film has left the phase that it was cut from, so its values are those of what it became, and its energy for each area isn't that phase's surface energy. ", "The bare film that its change counts from is only metastable, 0.52 J/m² over one that has left the phase, in r²SCAN+rVV10."]}, "run_times": ["a crystal's r²SCAN+rVV10 relaxation in VASP, with steps from PET-MAD, 5 runs (12 to 24 atoms): 246 to 776 s each on 16 vCPUs (AMD EPYC, Intel Xeon).", "a search of the faces with the learned potential PET-MAD, 6 runs (24 to 48 atoms): 256 to 836 s each on 16 vCPUs (AMD EPYC, Intel Xeon).", "a film's r²SCAN+rVV10 relaxation in VASP, with steps from PET-MAD, 14 runs (48 atoms): 394 to 2,919 s each on 16 vCPUs (AMD EPYC, Intel Xeon).", "relaxations with the learned potential PET-MAD, 4 runs (24 to 48 atoms): 50 to 90 s each on 8 vCPUs (AMD EPYC).", "a film's single points in VASP, in r²SCAN+rVV10, r²SCAN, PBEsol and the LDA, with Bader's charges by critic2 (48 atoms): 1,053 s on 16 vCPUs (AMD EPYC).", "a film's one-shot HSE06 single point in VASP, after one in r²SCAN+rVV10, 2 runs (24 to 48 atoms): 244 to 595 s each on 16 vCPUs (AMD EPYC).", "a film's HSE06 single point in VASP, after one in r²SCAN+rVV10 (48 atoms): 1,589 s on 32 vCPUs (AMD EPYC).", "a crystal's single points in VASP, in r²SCAN+rVV10, r²SCAN, PBEsol and the LDA, with Bader's charges by critic2, 3 runs (12 to 24 atoms): 169 to 322 s each on 16 vCPUs (AMD EPYC).", "a crystal's one-shot HSE06 single point in VASP, after one in r²SCAN+rVV10 (24 atoms): 302 s on 16 vCPUs (AMD EPYC).", "a crystal's HSE06 single point in VASP, after one in r²SCAN+rVV10, 4 runs (12 to 24 atoms): 929 to 2,097 s each on 32 vCPUs (AMD EPYC).", "a crystal's one-shot HSE06 single point in VASP, after one in r²SCAN+rVV10, 3 runs (12 atoms): 174 to 210 s each on 8 vCPUs (AMD EPYC).", "a film's r²SCAN+rVV10 relaxation in VASP, with steps from PET-MAD, 6 runs (24 atoms): 312 to 2,205 s each on 8 vCPUs (AMD EPYC).", "a film's single points in VASP, in r²SCAN+rVV10, r²SCAN, PBEsol and the LDA, with Bader's charges by critic2 (24 atoms): 496 s on 8 vCPUs (AMD EPYC).", "a film's HSE06 single point in VASP, after one in r²SCAN+rVV10 (24 atoms): 1,137 s on 16 vCPUs (AMD EPYC).", "a crystal's single points in VASP, in r²SCAN+rVV10, r²SCAN, PBEsol and the LDA, with Bader's charges by critic2 (12 atoms): 135 s on 8 vCPUs (AMD EPYC)."]}